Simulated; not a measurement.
{"formula": "U", "space_group": "Cmcm", "property": "relaxed structure and formation energy", "method": {"name": "r²SCAN", "program": "dft", "known_error": "On elements in our tests, it missed measured volumes by 1.5% on average."}, "notes": ["A learned potential took the relaxation's first steps, and DFT finished it. No distortion of lower symmetry was looked for, except any that an order of spins or orbitals brings, so the crystal may be unstable against one.", "The values with spin–orbit coupling rest on a further run, with no atom moved. All the others leave it out.", "The hull is built from a list of measured and predicted phases of these elements, in the same method. Most of those were relaxed by a learned potential and then loosely by DFT, which in a few left the potential's cell as it was.", "In our tests the cohesive energies of Th to Cm missed by up to 1 eV per atom.", "The states at the Fermi level are averaged over about 0.1 eV.", "Uranium has no stable isotope, so this crystal is radioactive.", "DFT can miss strong correlation in the 5f bands of uranium, so the real states at the Fermi level may be quite different."], "structure": {"cell": {"a": 2.764, "b": 5.858, "c": 4.842}, "sites": [["U", "4c", 0, 0.0956, 0.25]], "relaxed_in": "r²SCAN", "before_relaxation": {"source": "a measured one from the Crystallography Open Database", "space_group": "Cmcm", "cell": {"a": 2.844, "b": 5.869, "c": 4.932}, "sites": [["U", "4c", 0, 0.1023, 0.25]]}}, "values": {"formation_energy_eV_per_atom": 0.0, "energy_above_hull_meV_per_atom": 0, "cohesive_energy_eV_per_atom": 5.46, "band_gap_eV": 0.0, "states_at_fermi_level_per_eV_per_atom": 1.9, "unenhanced_sommerfeld_coefficient_mJ_per_K2_per_mol_of_atoms": 4.48, "density_g_per_cm3": 20.17, "volume_Å3_per_atom": 19.6, "magnetic_order": "none", "band_gap_with_spin_orbit_eV": 0.0, "states_at_fermi_level_with_spin_orbit_per_eV_per_atom": 1.96, "dimensions_of_bonding": 3, "is_polar": false, "nearest_neighbours_Å": {"U–U": 2.67}, "neighbours": {"U": "12 U (4 at 2.67 to 2.76 and 8 at 3.24 to 3.32 Å) [distorted anticuboctahedron]"}}, "measured": ["Measured at an unlisted temperature: a = 2.844 Å, b = 5.869 Å and c = 4.932 Å (Barrett et al., Physical Review 129, 625, 1963; COD 1527120). The relaxed volume is 4.8% smaller. In the measured cell, the relaxed fractional coordinates put every atom within 0.04 Å of its measured place.", "Measurements find no magnetic order (quoted by Vallejo et al., arXiv:2204.10444, 2022).", "The measured bulk modulus is 113 GPa, at 300 K (quoted by Wang et al., arXiv:2210.01378, 2022).", "The measured isotropic shear modulus is 84.4 GPa, at 300 K (quoted by Wang et al., arXiv:2210.01378, 2022).", "The measured isotropic Young's modulus is 202.6 GPa, at 300 K (quoted by Wang et al., arXiv:2210.01378, 2022).", "The measured longitudinal speed of sound is 3.45 km/s, at room temperature (quoted by Kozlov et al., 2012).", "The measured Debye temperature is 248 K (quoted by KnowledgeDoor's Elements Handbook).", "The measured heat capacity is 27.7 J/(K·mol of atoms), at 298 K (quoted by the CRC Handbook of Chemistry and Physics, 2000).", "The measured standard entropy is 50.2 J/(K·mol of atoms), at 298 K (quoted by the CRC Handbook of Chemistry and Physics, 2000).", "The measured resistivity is 28 μΩ cm, at 273 K (quoted by Wikipedia).", "The measured Sommerfeld coefficient is 9.13 mJ/K² per mole of formula units, at a low temperature, from the heat capacity, on a single crystal (quoted by Booth et al., arXiv:1208.2234, 2012).", "The measured elastic constants are C₁₁ = 215 GPa, C₁₂ = 46 GPa, C₁₃ = 22 GPa, C₃₃ = 267 GPa, C₄₄ = 124 GPa and C₆₆ = 74 GPa, at 300 K (quoted by Wang et al., arXiv:2210.01378, 2022). In this crystal's measurements the axes have been renamed where needed, so that a, b and c should be those of about 2.84, 5.87 and 4.93 Å. The papers and the calculated cell may name them otherwise.", "Measured: Sommerfeld coefficient 10 mJ/(K²·mol of atoms) (low-temperature calorimetry).", "Measured: Sommerfeld coefficient 10.9 mJ/(K²·mol of atoms) (low-temperature calorimetry).", "Measured: band gap 0 eV (orthorhombic, a metal, no gap).", "Measured: cohesive energy 5.55 eV per atom (0 K).", "Measured: cohesive energy 5.55 eV per atom.", "Measured: cohesive energy 535.6 kJ/mol, or 5.551 eV per atom (enthalpy of atomisation).", "Measured: density 19.1 g/cm³ (α (orthorhombic), 293 K).", "Measured: density 19.05 g/cm³.", "Measured: density 19.05 g/cm³ (approximate value).", "Measured: volume 20.75 Å³/atom (diffraction).", "Measured: volume 20.58 Å³/atom (diffraction)."], "notes_on_the_results": {"notes": ["The formation energy is relative to α-U.", "Another structure of this formula, one from the Materials Project in space group Pnma, lies 16 meV per atom above the crystal.", "The relaxed crystal is itself among the listed phases, one from the Materials Project, and the Materials Project or the COD lists a sample in its space group.", "No lower state came from starting with parallel spins."]}, "run_times": {"relaxation_and_ground_state": ["r²SCAN single point, 3 runs (2 atoms): from 9 s (1,350 k-points, light settings) to 26 s (1,350 k-points, spin-polarised, light settings) on 4 vCPUs (AMD EPYC), summing to 46 s.", "r²SCAN relaxation (2 atoms, 2,160 k-points, 8 steps): 63 s on 4 vCPUs (AMD EPYC).", "r²SCAN relaxation (2 atoms, 5,376 k-points, 10 steps): 56 s on 16 vCPUs (AMD EPYC).", "r²SCAN single point with band energies (2 atoms, 1,080 k-points, bands at 838 k-points): 15 s on 4 vCPUs (AMD EPYC).", "r²SCAN single point with density of states (2 atoms, 5,000 k-points): 29 s on 4 vCPUs (AMD EPYC).", "r²SCAN+SOC single point with density of states (2 atoms, 5,000 k-points): 83 s on 16 vCPUs (AMD EPYC).", "Together these used 47 vCPU-minutes."]}}